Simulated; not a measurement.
{"formula": "Cd3Se2S", "space_group": "Cc", "property": "point defect", "of": {"defect": "interstitial Se"}, "method": {"name": "HSE06 supercell at one k-point, with the atoms held where r²SCAN+rVV10 left them after a search in PBEsol, and corrected for its size", "program": "VASP 6.6.1, with our DFT code for the band gap and the permittivities, and pydefect 0.10.1 for the correction", "known_error": "This sort of defect wasn't checked systematically, but donors' levels deeper than 0.1 eV were 0.3 eV from measured ones on average, and anion vacancies' 0.5 eV."}, "notes": ["Charges from +2 to −2 were calculated, in a supercell of 48 atoms whose images lie 11.2 Å apart. There, at one mean-value k-point, away from Γ, VASP relaxed 23 defect structures with PBEsol, and then, with r²SCAN+rVV10, the best at each charge that the defect held. A relaxation stops, often at its first step in the second functional, once it is predicted to gain under 4 meV more in the first or 8 meV in the second, and that gain is counted. One that runs out of steps may have up to 50 meV left. The size correction (after Kumagai and Oba) uses a static permittivity of 9.6.", "Each charge's spin was chosen in PBEsol, at a k-point that splits degenerate levels, so a higher one may be the true one. Only its likeliest places were calculated, so a lower one may have been missed. Only the nearest neighbours are listed, so longer bonds may be left out.", "The remaining notes are on the crystal's structure and ground state.", "The gap in r²SCAN+rVV10 is typically 20 to 30% too narrow, by our tests."], "caution": "Some of these results are doubtful; see the notes after them.", "structure": {"cell": {"a": 7.366, "b": 12.766, "c": 7.362, "beta": 109.42}, "sites": [["Cd", "4a", 0, 0.0779, 0], ["Cd", "4a", 0.0025, 0.2439, 0.5121], ["Cd", "4a", 0.0154, 0.4163, 0.0131], ["Se", "4a", 0.3802, 0.084, 0.1332], ["Se", "4a", 0.3814, 0.2524, 0.6327], ["S", "4a", 0.3809, 0.4185, 0.1338]], "relaxed_in": "r²SCAN+rVV10", "starting_structure": "a calculated one from the Alexandria database"}, "values": {"host_band_gap_eV": 1.69, "stable_charges": [2, 1, 0], "transition_levels": [{"charges": "+2/+1", "above_valence_band_eV": 0.14, "below_conduction_band_eV": 1.55}, {"charges": "+1/0", "above_valence_band_eV": 0.5, "below_conduction_band_eV": 1.19}]}, "ground_state": {"method": "r²SCAN+rVV10", "program": "our DFT code", "energy_above_hull_meV_per_atom": 3, "magnetic_order": "none"}, "notes_on_the_results": {"notes": ["VASP then ran HSE06 on three of the defect's structures and on the perfect cell, with the atoms held. Those are the states that were stable in r²SCAN or might become so, and the hybrid hasn't tested any other charge. The valence-band top is the perfect cell's highest level, moved by r²SCAN's step from its k-point to the true top, and the gap of 1.7 eV is HSE06's by our DFT code.", "As the Fermi level rises through the gap, the defect's charge goes from +2 to +1, then 0. (+2/+1) lies 0.14 eV above the valence-band top and 1.55 eV below the conduction-band bottom. (+1/0) lies 0.50 eV above the valence-band top and 1.19 eV below the conduction-band bottom. No negative state was found to be stable in the gap.", "Counting from the valence-band top, the study from r²SCAN+rVV10's energies, in the same gap, has (+2/+1) at 0.09 eV; (+1/0) at 0.46 eV.", "At a charge of 0, it has 1 Se at 2.42 Å and 1 Cd at 2.56 Å, and one Se atom has moved 1.2 Å away from it. At a charge of +1, with one unpaired electron and 82% of the atoms' spin on two Se, it has 1 Se at 2.32 Å and 1 Cd at 2.64 Å, and one Se atom has moved 1.1 Å away from it. At a charge of +2, it has 3 Se at 2.53 to 2.60 Å and 3 Cd at 2.90 to 2.97 Å.", "At a charge of −2 at least one starting structure didn't settle, or rearranged the whole cell, and is left out. That near the valence-band top, and at so high a charge, (+2/+1) may not lie in the gap at all, given the error of the correction for the cell's size."]}, "run_times": {"this_property": ["Our DFT code, r²SCAN single point, 2 runs (12 atoms): 14 s (3×3×3 k-mesh) and 37 s (5×5×5 k-mesh) on 4 vCPUs (AMD EPYC).", "Our DFT code, r²SCAN single point with band energies (12 atoms, 3×3×3 k-mesh, bands at 78 k-points): 16 s on 16 vCPUs (AMD EPYC).", "Our DFT code, r²SCAN single point with band energies, 2 runs (12 atoms): 17 s (4×4×4 k-mesh, bands at 4 k-points) and 18 s (3×3×3 k-mesh, bands at 11 k-points) on 4 vCPUs (AMD EPYC).", "Our DFT code, HSE06 single point with band energies (12 atoms, 60 k-points, bands at 1 k-point): 3.4 min on 16 vCPUs (AMD EPYC).", "Our DFT code, r²SCAN DFPT Γ-point phonons, permittivity and Born charges with their ground state (12 atoms, 80 k-points, 6×6×6 k-mesh for the density and further k-points of its own for the field's response): 5.8 min on 16 vCPUs (AMD EPYC).", "pydefect, finite-size charge corrections, 21 runs: 2 to 3 s each on 4 vCPUs, summing to 51 s.", "Its runs, timed or not, include those on the perfect crystal, and the semilocal search for the defect's structures."]}}